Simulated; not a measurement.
{"formula": "SrZnSi", "space_group": "P-6m2", "property": "electric field gradients and quadrupole couplings", "method": {"name": "r²SCAN", "program": "dft", "known_error": "In our tests on 74 crystals, 83 quadrupole couplings of various elements lay typically 10% from the measured ones, and within 25% four times in five, though small ones can be far off."}, "notes": ["The gradients are for atoms at rest. Vzz is the tensor's principal value of largest size. A coupling is the size of eQVzz/h, for the isotope's tabulated quadrupole moment Q (Stone, IAEA, INDC(NDS)-0833, 2021)."], "caution": "Some of these results are doubtful; see the notes after them.", "values": {"sites": {"Sr": {"Vzz_1e21_V_per_m2": -2.43, "asymmetry": 0.0, "isotope": "87Sr", "quadrupole_coupling_size_MHz": 17.9, "highest_NQR_line_MHz": 2.99}, "Zn": {"Vzz_1e21_V_per_m2": 9.84, "asymmetry": 0.0, "Vzz_axis": "along c", "isotope": "67Zn", "quadrupole_coupling_size_MHz": 29.0, "highest_NQR_line_MHz": 8.71}, "Si": {"Vzz_1e21_V_per_m2": -0.15, "asymmetry": 0.0}}}, "structure": {"cell": {"a": 4.226, "c": 4.644}, "sites": [["Sr", "1a", 0, 0, 0], ["Zn", "1d", "1/3", "2/3", 0.5], ["Si", "1f", "2/3", "1/3", 0.5]], "relaxed_in": "r²SCAN", "starting_structure": "a calculated one from the Materials Project"}, "ground_state": {"method": "r²SCAN", "program": "dft", "energy_above_hull_meV_per_atom": 24, "magnetic_order": "none"}, "notes_on_the_results": {"notes": ["At Sr and Si, a coarser mesh of k-points may change the gradient by up to a quarter, or by 0.04 × 10²¹ V/m² where it is small.", "The remaining notes are on the crystal's structure and ground state.", "The crystal lies 24 meV per atom above another structure of this formula, one from the Materials Project in space group P6_3/mmc."]}, "run_times": {"this_property": ["r²SCAN single point with electric field gradients (3 atoms, 17,496 k-points): 8 s on 16 vCPUs (AMD EPYC).", "r²SCAN single point with electric field gradients (3 atoms, 6,498 k-points): 33 s on 4 vCPUs (Intel Xeon).", "Together these used 4.3 vCPU-minutes."]}}